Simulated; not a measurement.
{"formula": "BaZnAs", "space_group": "C2/m", "property": "electric field gradients and quadrupole couplings", "method": {"name": "r²SCAN+rVV10", "program": "dft", "known_error": "In our tests on 74 crystals, 83 quadrupole couplings of various elements lay typically 10% from the measured ones, and within 25% four times in five, though small ones can be far off."}, "notes": ["The gradients are for atoms at rest. Vzz is the tensor's principal value of largest size. A coupling is the size of eQVzz/h, for the isotope's tabulated quadrupole moment Q (Stone, IAEA, INDC(NDS)-0833, 2021)."], "caution": "Some of these results are doubtful; see the notes after them.", "values": {"sites": {"Ba": {"Vzz_1e21_V_per_m2": 10.1, "asymmetry": 0.06, "isotope": "137Ba", "quadrupole_coupling_size_MHz": 57.4, "highest_NQR_line_MHz": 28.7}, "Zn": {"Vzz_1e21_V_per_m2": 13.8, "asymmetry": 0.07, "isotope": "67Zn", "quadrupole_coupling_size_MHz": 40.6, "highest_NQR_line_MHz": 12.2}, "As": {"Vzz_1e21_V_per_m2": 7.38, "asymmetry": 0.16, "Vzz_axis": "along b", "isotope": "75As", "quadrupole_coupling_size_MHz": 55.5, "highest_NQR_line_MHz": 27.9}}}, "structure": {"cell": {"a": 11.784, "b": 4.312, "c": 6.832, "beta": 92.31}, "sites": [["Ba", "4i", 0.1364, 0, 0.266], ["Zn", "4i", 0.4186, 0, 0.1184], ["As", "4i", 0.1562, 0, 0.7551]], "relaxed_in": "r²SCAN+rVV10", "starting_structure": "a calculated one from the Alexandria database"}, "ground_state": {"method": "r²SCAN+rVV10", "program": "dft", "energy_above_hull_meV_per_atom": 107, "magnetic_order": "none"}, "notes_on_the_results": {"notes": ["By Löwdin's projections, As's p orbital along the axis of Vzz holds 1.41 electrons, and the two across it 1.43 each on average. These counts move charge from anions to cations, so they compare only between sites with like neighbours, and to about 0.03 electron. In our tests an imbalance of under 0.2 electron followed the gradient poorly.", "At Ba and Zn, a coarser mesh of k-points may change the gradient by up to a quarter, or by 0.04 × 10²¹ V/m² where it is small.", "The remaining notes are on the crystal's structure and ground state.", "The ground state's bands, in r²SCAN+rVV10, touch or overlap only slightly, and that functional can close a real gap."]}, "run_times": {"this_property": ["r²SCAN+rVV10 single point with electric field gradients, 2 runs (6 atoms): 16 s (1,120 k-points) and 29 s (2,304 k-points) on 16 vCPUs (AMD EPYC).", "r²SCAN+rVV10 single point (6 atoms, 540 k-points): 15 s on 16 vCPUs (AMD EPYC).", "Together these used 16 vCPU-minutes."]}}